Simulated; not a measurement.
{"formula": "V6O13", "space_group": "C2/m", "property": "relaxed structure and ground state", "method": {"name": "vdW-DF-cx", "program": "VASP 6.6.1", "in_general": "The crystal is relaxed with density functional theory in VASP, a plane-wave PAW code, using vdW-DF-cx, a nonlocal van der Waals functional, with spin. DFT starts from a learned potential's guess (PET-MAD or PET-OMat) where that lies near the starting structure, and from the starting structure too where the guess goes far. A few collinear magnetic orders are tried wherever a moment survives, and the relaxation keeps the starting symmetry unless such an order lowers it. All this is at 0 K, for perfectly ordered crystals, without zero-point energy, spin–orbit coupling or a Hubbard U. VASP gives the energies, forces and stresses, and our own optimiser moves the atoms and the cell, with the stress corrected for the finite cutoff.", "caveats": ["This functional's exchange is a GGA's, which makes a magnetic insulator's gap far too narrow, or closes it. In our test rev-vdW-DF2 gave NiCl₂ 1.0 eV, where HSE06 gave 4.2.", "The ground state's runs didn't search the filling of the open d or f shell, so a state of lower energy, perhaps with a gap, may have been missed."]}, "notes": ["This functional's exchange is a GGA's, which makes a magnetic insulator's gap far too narrow, or closes it. In our test rev-vdW-DF2 gave NiCl₂ 1.0 eV, where HSE06 gave 4.2."], "caution": "Some of these results are doubtful; see the notes after them.", "structure": {"cell": {"a": 11.827, "b": 3.669, "c": 10.075, "beta": 100.71}, "sites": [["V", "4i", 0.089, 0, 0.6354], ["V", "4i", 0.1475, 0, -0.0032], ["V", "4i", 0.2102, 0, 0.3632], ["O", "2a", 0, 0, 0], ["O", "4i", 0.0645, 0, 0.4086], ["O", "4i", 0.1148, 0, 0.8039], ["O", "4i", 0.1775, 0, 0.1975], ["O", "4i", 0.2541, 0, 0.5946], ["O", "4i", 0.3205, 0, 0.9991], ["O", "4i", 0.38, 0, 0.3871]], "relaxed_in": "vdW-DF-cx", "starting_structure": "a measured one from the Crystallography Open Database", "before_relaxation": {"space_group": "C2/m", "cell": {"a": 11.922, "b": 3.68, "c": 10.138, "beta": 100.87}, "sites": [["V", "4i", 0.0874, 0, 0.6369], ["V", "4i", 0.1482, 0, 0.0004], ["V", "4i", 0.2132, 0, 0.3651], ["O", "2a", 0, 0, 0], ["O", "4i", 0.0626, 0, 0.4086], ["O", "4i", 0.114, 0, 0.8031], ["O", "4i", 0.1782, 0, 0.2006], ["O", "4i", 0.251, 0, 0.5923], ["O", "4i", 0.3212, 0, 0.9948], ["O", "4i", 0.3819, 0, 0.3878]]}}, "values": {"volume_Å3_per_atom": 11.3, "density_g_per_cm3": 3.97, "formation_energy_eV_per_atom": -2.448, "band_gap_eV": 0.0, "magnetic_order": "ferromagnetic", "net_spin_moment_μB_per_formula_unit": 3.89, "largest_atomic_spin_moment_μB": 0.69}, "measured": ["Measured at an unlisted temperature: a = 11.922 Å, b = 3.680 Å, c = 10.138 Å and β = 100.87° (Dernier, Materials Research Bulletin 9, 955, 1974; COD 1542187). The relaxed volume is 1.7% smaller. In the measured cell, the relaxed fractional coordinates put every atom within 0.05 Å of its measured place."], "notes_on_the_results": {"notes": ["Relaxed V₆O₁₃: space group C2/m, 19 atoms in the primitive cell, 11.30 Å³ per atom, 3.97 g/cm³", "Neighbours: V1 and V2 have 6 O at 1.67 to 2.25 Å [VO₆ octahedron, uneven bonds, angles 75 to 104°]. V3 has 6 O (1 at 1.64, 4 at 1.86 to 1.98 and 1 at 2.29 Å) [VO₆ octahedron, uneven bonds, angles 77 to 103°]. O1 has 2 V at 1.75 Å (180° apart). O2 has 3 V (1 at 1.79, 1 at 1.86 and 1 at 2.25 Å, the nearest two 152° apart). O3 and O4 have 2 V (1 at 1.64 to 1.67 and 1 at 1.91 to 1.99 Å) (177 to 179° apart). O5 has 4 V (2 at 1.91, 1 at 2.07 and 1 at 2.29 Å). O6 and O7 have 3 V at 1.87 to 2.04 Å. The shortest V–V distance is 3.00 Å.", "Formation energy: −2.448 eV per atom, from bcc V (space group Im-3m) and O₂ molecules.", "Magnetism: undecided, since the lowest states are too close to rank with confidence. One has opposed spins and no net moment, and the results here are for another, which is ferromagnetic, with a net moment of 3.89 μB per formula unit (μ₀M = 0.211 T). The pairs that O bridges at over 140° are V–O–V at 3.50 to 3.67 Å (147 to 180°). The moments within atomic spheres, whose radii are about 0.4 of each atom's shortest bond and so grow with it, are V1 0.39, V2 0.69, V3 0.44, O1 −0.11, O2 −0.05, O3 −0.06, O4 −0.06, O6 −0.05 μB.", "This is the lowest state found from 48 collinear starts. On the structure relaxed from parallel spins, rougher runs with fewer k-points give the states these energies in meV per V, by the share of pairs that are opposed: all of V1–V3 at 3.01 Å, none of V1–V1 at 3.14 Å, none of V1–V2 at 3.58 Å and none of V2–V3 at 3.63 Å, −5.1; parallel, −5.1; all of V1–V3 at 3.01 Å, all of V1–V1 at 3.14 Å, none of V1–V2 at 3.58 Å and none of V2–V3 at 3.63 Å, −4.3; none of V1–V3 at 3.01 Å, none of V1–V1 at 3.14 Å, all of V1–V2 at 3.58 Å and all of V2–V3 at 3.63 Å (0.2 to 0.6 μB on V), 0. With each relaxed and with the full k-points, the best other state lies 0.1 meV per V higher. The list leaves out further states, from −4.1 up.", "Band gap (vdW-DF-cx): none, so it is a metal. The density of states at the Fermi level, averaged over about 0.1 eV, is 0.37 per eV per atom. Its spin polarisation is 81%, in favour of the majority spin. It isn't a half-metal: the minority spin has a gap of 1.92 eV, but the Fermi level lies 0.12 eV above it."]}, "run_times": {"this_calculation": ["VASP, vdW-DF-cx single point, 59 runs: from 69 s (19 atoms, 80 k-points, light settings) to 47 min (38 atoms, 144 k-points, spin-polarised) on 32 vCPUs, summing to 8.9 h.", "The learned potential PET-OMat, finite-difference Hessian to precondition DFT's relaxation, 10 runs: from 9 s to 15 s (both of those: 19 atoms) on 4 vCPUs, summing to 2.2 min.", "VASP, vdW-DF-cx relaxation, 10 runs: from 11 min (19 atoms, 108 k-points, 6 steps) to 55 min (19 atoms, 108 k-points, spin-polarised, 8 steps) on 32 vCPUs, summing to 4.8 h.", "VASP, vdW-DF-cx single point with band energies (19 atoms, 288 k-points, bands at 254 k-points, spin-polarised): 24 min on 32 vCPUs (AMD EPYC).", "Together these used 451 vCPU-hours."]}}